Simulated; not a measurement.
{"material": "rutile TiO₂ with 1 Lu for Ti and 1 Ta for Ti in 16 formula units, in the lowest arrangement found, stress-free", "wanted": "its energy against competing phases", "series": ["rutile TiO₂ with 1 M for Ti and 1 Ta for Ti in 16 formula units, in the lowest arrangement found, stress-free: M changes", "rutile TiO₂ with n times 1 Lu for Ti and 1 Ta for Ti, in the lowest arrangement found, stress-free: the share changes", "rutile TiO₂ with 1 Lu for Ti in 16 formula units, made neutral, in the lowest arrangement found, stress-free: what makes it neutral changes", "rutile TiO₂ with 1 Lu for Ti and 1 M for Ti in 16 formula units, in the lowest arrangement found, stress-free: M changes"], "method": "Plane-wave PAW DFT in VASP 6.6.1 (a patched build, r10), at 0 K and without spin, in a neutral periodic cell, Ti₁₄LuTaO₃₂. It has a cutoff of 600 eV, mostly the GW potentials, a correction for Pulay stress, and 8 k-points, moved a quarter of a step off Γ. The 4f shell of Lu is held in the core. The learned potential PET-MAD relaxed all 6 distinct arrangements of the added and missing atoms. It then searched for distortions from 190 shaken starts, and PBEsol relaxed its lowest 6 minima and went on from the lowest. The arrangements had two searches, of which the second and longer favoured symmetric ones, and replaced the first only if PBEsol put it 3 meV per formula unit lower. Each functional relaxed the atoms and the lattice itself, and went on downhill wherever a vibration at Γ was unstable, alone or with a strain, whose stiffness was taken from the learned potential. So only distortions with this cell's period were tried. Each other phase has its own search and relaxations, in a cell and on a k-mesh of its own. The α-PbO₂-type cell had no test of its vibrations in DFT. HSE06's energies are for the r²SCAN+rVV10 structures, as PBEsol's on a fine k-mesh plus the hybrid's change from it on a coarse one.", "definitions": "A formula unit is that of the undoped host, TiO₂, with its share of any added or missing atoms. Energies have no zero-point or thermal part, and no surfaces. A cell's framework is the bonds of the cations on Ti's sites, up to 1.3 times each one's mean length. The cell counts as its phase while it keeps most of the ideal framework's bonds, gains few others, and keeps roughly its shape, so it may be tilted, distorted, or rebuilt around a dopant. Coordinations are Hoppe's effective ones.", "known_errors": ["Against measurements, where the first method is judged by marks that were set beforehand.", "The enthalpy from undoped rutile to anatase, brookite and α-PbO₂-type TiO₂, in r²SCAN+rVV10, PBEsol, the LDA and HSE06: 3 changes are off by 169%, 287%, 240% and 305% of their mean size (mark 50%); the sign is right in 0, 0, 0 and 0 of 3 (mark 100%). That misses.", "Every method here puts undoped anatase, brookite and α-PbO₂-type TiO₂ below rutile, though all three are measured to lie above it.", "In four cases, finer k-meshes moved these energies by up to 1.5 meV per formula unit (6% of that difference), and HSE06's by up to 4 meV (1% of that one).", "A doped cell is one arrangement, and not an average over them. So the arrangement, and the cell's shape, can decide the sign of a change, and of a trend with the share.", "The learned potential slightly favours polar forms. Of the first 135 cells that were searched again from another seed, two ended lower, by 1 and 4 meV per formula unit. "], "the anatase phase's energy over the rutile one's, in meV per formula unit": {"r²SCAN+rVV10": 5.9, "PBEsol": -54.0, "LDA": -25.2, "HSE06": -85.9, "methods_agree_on_the_sign": "no"}, "the α-PbO₂-type phase's energy over the rutile one's, in meV per formula unit": {"r²SCAN+rVV10": -43.1, "PBEsol": -37.0, "LDA": -45.0, "HSE06": -25.6, "methods_agree_on_the_sign": "yes"}, "changes": {"from": "rutile TiO₂, stress-free", "the anatase phase's energy over the rutile one's, in meV per formula unit": {"r²SCAN+rVV10": 10.2, "PBEsol": 8.8, "LDA": 9.4, "HSE06": 5.4, "methods_agree_on_the_sign": "yes"}, "the α-PbO₂-type phase's energy over the rutile one's, in meV per formula unit": {"r²SCAN+rVV10": -16.5, "PBEsol": -14.6, "LDA": -16.5, "HSE06": -19.4, "methods_agree_on_the_sign": "yes"}}, "each_phase_in_r²SCAN+rVV10": {"rutile": {"space_group": "Cm", "a_b_c_A": [4.617, 4.617, 2.986], "volume_per_formula_unit_A3": 31.82, "mean_bond_A_and_coordination": {"Ti": [1.956, 5.9], "Lu": [2.134, 6.0], "Ta": [1.977, 6.0]}, "framework's_bonds": {"ideal": 96, "lost": 0, "new": 0}, "largest_shift_from_an_ideal_site_A": 0.22, "HSE06_gap_eV": 3.37}, "anatase": {"space_group": "Pm", "a_b_c_A": [3.807, 3.797, 9.671], "volume_per_formula_unit_A3": 34.94, "mean_bond_A_and_coordination": {"Ti": [1.949, 5.9], "Lu": [2.107, 5.8], "Ta": [1.961, 5.8]}, "framework's_bonds": {"ideal": 96, "lost": 0, "new": 0}, "largest_shift_from_an_ideal_site_A": 0.22, "HSE06_gap_eV": 3.69}, "α-PbO₂-type": {"space_group": "P1", "a_b_c_A": [4.583, 5.526, 4.927], "volume_per_formula_unit_A3": 31.19, "mean_bond_A_and_coordination": {"Ti": [1.94, 5.5], "Ta": [1.977, 5.7], "Lu": [2.145, 5.8]}, "framework's_bonds": {"ideal": 96, "lost": 0, "new": 0}, "largest_shift_from_an_ideal_site_A": 0.27, "HSE06_gap_eV": 4.34}}, "run_times": ["a search with the learned potential PET-MAD, 3 runs (48 atoms): 138 to 399 s each on 16 vCPUs (AMD EPYC, Intel Xeon).", "a search with the learned potential PET-MAD, 3 runs (48 atoms): 213 to 369 s each on 32 vCPUs (AMD EPYC).", "PBEsol relaxation in VASP, 23 runs (48 atoms): 176 to 1,264 s each on 32 vCPUs (AMD EPYC, Intel Xeon).", "PBEsol forces on displaced atoms in VASP, 21 runs (48 atoms): 1,321 to 3,657 s each on 32 vCPUs (AMD EPYC, Intel Xeon).", "r²SCAN+rVV10 relaxation in VASP, 5 runs (48 atoms): 566 to 5,027 s each on 32 vCPUs (AMD EPYC, Intel Xeon).", "PBEsol permittivity and Born charges by perturbation theory in VASP, 3 runs (48 atoms): 2,631 to 4,525 s each on 32 vCPUs (AMD EPYC, Intel Xeon).", "r²SCAN+rVV10 forces on displaced atoms in VASP, 13 runs (48 atoms): 933 to 2,132 s each on 32 vCPUs (AMD EPYC, Intel Xeon).", "r²SCAN+rVV10 relaxation under constant forces in VASP, 6 runs (48 atoms): 1,267 to 2,930 s each on 32 vCPUs (AMD EPYC, Intel Xeon).", "r²SCAN+rVV10 levels on a fine mesh in VASP (48 atoms): 1,241 s on 32 vCPUs (Intel Xeon).", "PBEsol relaxation under constant forces in VASP, 4 runs (48 atoms): 552 to 1,239 s each on 32 vCPUs (AMD EPYC, Intel Xeon).", "PBEsol levels on a fine mesh in VASP, 4 runs (48 atoms): 576 to 992 s each on 32 vCPUs (AMD EPYC, Intel Xeon).", "LDA relaxation in VASP, 4 runs (48 atoms): 284 to 1,351 s each on 32 vCPUs (AMD EPYC, Intel Xeon).", "LDA forces on displaced atoms in VASP, 6 runs (48 atoms): 873 to 2,118 s each on 32 vCPUs (AMD EPYC, Intel Xeon).", "LDA permittivity and Born charges by perturbation theory in VASP (48 atoms): 2,620 s on 32 vCPUs (AMD EPYC).", "LDA relaxation under constant forces in VASP, 3 runs (48 atoms): 423 to 1,321 s each on 32 vCPUs (AMD EPYC).", "LDA levels on a fine mesh in VASP (48 atoms): 629 s on 32 vCPUs (Intel Xeon).", "HSE06 single point in VASP, 3 runs (48 atoms): 4,446 to 8,187 s each on 32 vCPUs (AMD EPYC, Intel Xeon).", "dielectric-dependent hybrid single point in VASP (48 atoms): 2,562 s on 32 vCPUs (AMD EPYC)."]}